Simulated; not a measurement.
{"formula": "C30H24N4O2", "space_group": "P1", "property": "refractive index and optical absorption", "method": {"name": "r²SCAN+rVV10 by independent particles, moved to HSE06's gap, without excitons, local fields, phonons or spin–orbit coupling", "program": "dft", "known_error": "In our tests on three crystals of molecules or rare-gas atoms the refractive index was 6 to 9% too high, partly because their relaxed cells are denser than the measured ones."}, "notes": ["Local fields, which are strong in a molecule or a molecular ion, would lower the index most along its bonds, and can halve the birefringence, though they hardly changed a carbonate's.", "The onsets rest on HSE06's gap, which is too narrow in such crystals, and leave out excitons, which lower a real edge and so take back much of that error, or reverse it. In our two tests, that gap lay 0.3 and 0.4 eV above the measured edge of absorption.", "Coordinates of k are in the reciprocal axes of the conventional cell.", "The remaining notes are on the crystal's structure and ground state.", "In a crystal of molecules, the gap in r²SCAN+rVV10 was typically 35 to 45% narrower than by G₀W₀ in our tests."], "caution": "Some of these results are doubtful; see the notes after them.", "structure": {"cell": {"a": 7.937, "b": 8.89, "c": 9.45, "alpha": 107.28, "beta": 113.2, "gamma": 95.66}, "sites": [["C", "1a", 0, 0, 0], ["C", "1a", 0.0028, 0.1871, 0.2402], ["C", "1a", 0.1255, 0.4919, 1.006], ["C", "1a", 0.155, 0.5486, 0.17], ["C", "1a", 0.1793, 0.1395, 0.2959], ["C", "1a", 0.1824, 0.027, 0.1534], ["C", "1a", 0.2371, 0.3977, 0.9579], ["C", "1a", 0.2949, 0.5067, 0.2856], ["C", "1a", 0.337, 0.9652, 0.1586], ["C", "1a", 0.3455, 0.864, 0.0056], ["C", "1a", 0.3781, 0.3571, 0.0753], ["C", "1a", 0.4048, 0.4095, 0.2388], ["C", "1a", 0.526, 0.975, 0.6854], ["C", "1a", 0.5578, 0.0937, 0.8473], ["C", "1a", 0.642, 0.7839, 0.2842], ["C", "1a", 0.6493, 0.9481, 0.3529], ["C", "1a", 0.6591, 0.5062, 0.7361], ["C", "1a", 0.6694, 0.25, 0.1175], ["C", "1a", 0.6785, 0.5952, 0.8928], ["C", "1a", 0.7177, 0.1404, 0.0041], ["C", "1a", 0.7543, 0.5765, 0.6665], ["C", "1a", 0.8056, 0.7293, 0.3373], ["C", "1a", 0.7912, 0.753, 0.9781], ["C", "1a", 0.8196, 0.0551, 0.4792], ["C", "1a", 0.8646, 0.7355, 0.7513], ["C", "1a", 0.8836, 0.8251, 0.9074], ["C", "1a", 0.8954, 0.109, 0.0716], ["C", "1a", 0.9434, 0.2993, 0.3394], ["C", "1a", 0.9765, 0.8368, 0.4582], ["C", "1a", 0.9827, -0.0002, 0.5306], ["H", "1a", 0.0295, 0.0437, 0.9127], ["H", "1a", 0.0157, 0.5223, 0.9144], ["H", "1a", 0.1034, 0.7929, 0.4991], ["H", "1a", 0.0687, 0.6242, 0.206], ["H", "1a", 0.1151, 0.083, 0.6275], ["H", "1a", 0.1753, 0.3343, 0.5198], ["H", "1a", 0.2163, 0.3558, 0.831], ["H", "1a", 0.2778, 0.736, 0.9663], ["H", "1a", 0.2704, 0.9048, 0.9052], ["H", "1a", 0.3188, 0.5476, 0.4136], ["H", "1a", 0.4037, 0.9858, 0.5859], ["H", "1a", 0.4911, 0.873, 0.0239], ["H", "1a", 0.474, 0.0936, 0.4014], ["H", "1a", 0.5102, 0.3739, 0.3277], ["H", "1a", 0.5028, 0.8508, 0.6834], ["H", "1a", 0.5086, 0.699, 0.1931], ["H", "1a", 0.571, 0.3832, 0.6696], ["H", "1a", 0.606, 0.5412, 0.9489], ["H", "1a", 0.6496, 0.9946, 0.6628], ["H", "1a", 0.7458, 0.5086, 0.5467], ["H", "1a", 0.798, 0.6011, 0.2864], ["H", "1a", 0.8232, 0.1819, 0.5347], ["H", "1a", 0.8075, 0.8213, 0.1007], ["H", "1a", 0.9347, 0.7902, 0.6944], ["O", "1a", 0.0611, 0.3776, 0.5], ["O", "1a", 0.3039, 0.1966, 0.4448], ["N", "1a", 0.4256, 0.167, 0.8617], ["N", "1a", 0.4878, 0.0091, 0.3081], ["N", "1a", 0.4913, 0.2615, 0.0262], ["N", "1a", 0.7757, 0.3307, 0.2805]], "relaxed_in": "r²SCAN+rVV10", "starting_structure": "a measured one from the Crystallography Open Database"}, "values": {"refractive_index_at_long_wavelengths": 1.87, "electronic_permittivity": 3.51, "refractive_index_at_589_nm": 1.98, "refractive_index_at_589_nm_by_polarisation": {"at 37° from b": 1.66, "at 43° from c": 1.97, "at 28° from a": 2.27}, "birefringence_at_long_wavelengths": 0.443, "birefringence_at_589_nm": 0.614, "abbe_number": 8.2, "onset_of_direct_absorption_at_1_per_μm_eV": 3.16, "onset_above_band_gap_eV": 0.02, "onset_of_direct_absorption_at_10_per_μm_eV": 3.16, "direct_absorption_at_589_nm_per_μm": 0, "efficiency_of_an_ideal_solar_cell_0.5_μm_thick_by_direct_absorption_percent": 2.0}, "ground_state": {"method": "r²SCAN+rVV10", "program": "dft", "energy_above_hull_meV_per_atom": 189, "magnetic_order": "none"}, "notes_on_the_results": {"notes": ["Every transition is moved up by 0.65 eV, which makes the least direct gap 3.16 eV, as in HSE06. That is also its band gap, to within 0.02 eV.", "The transition across r²SCAN+rVV10's least direct gap, at the zone-boundary point k = (0.5, 0, −0.5), is allowed: its Kane energy 2|p|²/m is 1.37 eV, as a mean over polarisations.", "Some polarisation reaches 1 per μm at 3.16 eV, but from 3.48 to 3.64 eV none does, and only at 3.72 eV do they all. The first polarisation lies at 25° from a and the last at 26° from b, 81° apart. In between, the strongest absorption falls back to 0.00 per μm, at 3.50 eV.", "Up to 10 eV, the mean ε₂, smoothed by 0.1 eV, has 5 peaks, of which the lowest in energy and the most prominent are 4.7 at 3.3 eV, 1.7 at 3.8 eV, 3.5 at 4.8 eV and 5.2 at 6.1 eV.", "Sunlight (AM1.5G) offers 1.2 mA/cm² above the band gap of 3.15 eV, of which a film 500 nm thick on a mirror, with no reflection at its front, absorbs 0.8. With only the radiative loss of a perfect absorber with that gap, a film's efficiency would be 2.0%.", "A weaker band lies below the main absorption, and the onset at 1 per μm may be either's.", "The remaining notes are on the crystal's structure and ground state.", "Its volume ends 7% smaller than in the measured structure from which it began. The calculation leaves out thermal and zero-point expansion."]}, "run_times": {"this_property": ["HSE06 single point with band energies (60 atoms, 3×3×3 k-mesh, bands at 7 k-points): 24 s on 32 vCPUs (AMD EPYC).", "r²SCAN+rVV10 single point with independent-particle optics (60 atoms, 36 k-points, 229 bands, k·p interpolation between the k-points): 86 s on 16 vCPUs (Intel Xeon).", "r²SCAN+rVV10 single point with independent-particle optics (60 atoms, 36 k-points, 1 k-point for the optics, 83 empty bands): 76 s on 16 vCPUs (Intel Xeon).", "Together these used 56 vCPU-minutes."]}}